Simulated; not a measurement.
{"property": "capture of carriers at a defect's level", "host": "β-Ga₂O₃", "formula": "Ga2O3", "space_group": "C2/m", "defect": "Mg on a site of Ga next to a vacancy of Ga", "symbol": "Mg_Ga–v_Ga", "level": "(-2/-3)", "lies_on": "site 1 of Ga's 2 kinds (4 O at a mean 1.84 Å in the crystal) and site 2 of Ga's 2 kinds (6 O at a mean 2.00 Å in the crystal)", "method": "Every value is calculated by DFT, and not measured, in our plane-wave PAW DFT code. Each is under its method's name: the screened hybrid HSE06; DD-r²SCAN, which is r²SCAN with a share of 1/ε∞ = 0.265 of unscreened exact exchange; the middle-range hybrid HISS; or plain r²SCAN, whose gap is too narrow. The cell has 170 sites, on r²SCAN's lattice, with one mean-value k-point and smooth cutoffs centred on 510 eV (HSE06 and HISS) and 540 eV (DD-r²SCAN and r²SCAN). Each charge's start came from a search of many sites, shapes and spins in r²SCAN and HSE06, on an earlier build, or from further HSE06 relaxations that bettered it. HSE06 relaxed those starts. To find two states that a downhill path joins, one charge's structure is then given the other charge and relaxed. Each method relaxed both states at those spins, and followed each along the line through the minima, with closed shells kept unpolarised. Lower electronic states were searched for at both minima's structures, and not at the other points. The points take a looser SCF tolerance than the default, which moved a test's energy by under 0.2 meV. Where the carrier leaves its orbital on the defect, the difference of the two curves is extended as a straight line. Levels have Kumagai and Oba's correction (Phys. Rev. B 89, 195205), and count from that method's own band edges. The ions beyond the cell are added, as a second vibration that a point charge displaces, to the relaxation energies, Huang–Rhys factors, light, barriers and cross-sections. Cross-sections follow Alkauskas, Yan and Van de Walle (Phys. Rev. B 90, 075202), on each method's anharmonic curves. All take HSE06's electron–phonon coupling with the bands within 26 meV of the edge, uncorrected for the cell's charge, and a point charge's Sommerfeld factor at HSE06's harmonic mean mass. That analysis is by our own code. There is no spin–orbit coupling, dispersion term, vibrational entropy or narrowing of the gap by vibrations.", "lab_check": {"result": "This kind missed most of the marks that were set before it was compared with measurements. Only its levels passed. The figures are HSE06's, mostly for Si, Ge and GaN, and no gate oxide or silicon nitride was checked.", "levels": "Passed in HSE06 and DD-r²SCAN, and missed in the other two. 55 of 57 were found, and missed by 0.13 eV on average (10% of the gap), and by up to 0.67. DD-r²SCAN's missed by 0.13, HISS's by 0.18 and r²SCAN's by 0.28. Differences within a host missed by 0.14 eV, which is 90% of their mean size, though those over 0.2 eV had the right sign in 93% of pairs. The only three in oxides (Ga₂O₃ and ZnO) were all about 0.4 eV too shallow (34 to 71% of their depth). HSE06's gaps of GaN and AlN are 8% too narrow, and the other hybrids' 5 to 16% too wide. Oxides' gaps may be further off.", "relaxation_energies": "Missed. 20 were too large by 0.17 eV on average (53% of the measured mean), as an offset and not a factor, and the other hybrids' were larger still. In GaN about 0.07 eV of that comes from how the measured ones are defined. Changes within a host were good to 28%, and those over 0.1 eV had the right sign in 96% of pairs. Ten phonon energies were 37% too low, largely as they leave out the ions beyond the cell.", "light": "Missed. All 16 energies were too low, by 0.45 eV on average (17%; DD-r²SCAN's missed by 12% and HISS's by 11%) and by up to 1.3 in ZnO, though changes over 0.2 eV within a host all had the right sign. Ten widths in GaN were within 11% on average, but their order was unreliable.", "cross_sections": "Missed badly. 30 of 44 got a value. The 16 that release under three times their relaxation energy were off by a median factor of 10, and by up to 10⁵. The other 14 were off by a median factor of about 6,000, and by up to 10¹⁰ or more, nearly all too low, as were all 7 at attractive centres.", "barriers": "Missed. The cross-sections' own had a value for only 11, which missed by 0.02 eV on average, or as much as their size. Of the 16 classical barriers on the curves, 8 were under 0.1 eV, and the rest were 0.12 to 2.3 eV. So a high barrier or a small cross-section here doesn't show that the real capture is slow."}, "known_error": "A random sample, of 69 levels of 25 defects, was repeated in HSE06 in a cell about twice as large, at one k-point. In gaps over 2 eV the levels moved by 0.3% of the gap on average, the relaxation energies by 1.5% of their mean and the barriers by 5% of theirs. In narrower gaps those were 1.3%, 7% and 27%, the last mostly in a few cases. Cross-sections typically moved under twofold, but at worst by over 10⁵ (in Ge). By the later, fuller set of those repeats, about one in nine distances between the minima, and one in seven Huang–Rhys factors, moved by 10% or more. Searching 26 crossings in all coordinates changed their barriers by about 20% of their mean, and lowered 5 by over 0.1 eV. In a small cell, VASP's HSE06 repeated 172 sums of the two relaxation energies to 0.3% of their mean in the wider gaps, and to 0.5% in the narrower. In one more it ended in another electronic state, and was 55% higher. A barrier that rests on an extended curve is rough. Searching 61 defects again, with three times the random moves, found a lower state at 7 of their 183 stable charges (4%).", "definitions": "Q is the mass-weighted distance along the straight line from the higher charge's minimum (x = 0) to the lower's (x = 1). A charge's relaxation energy is its energy at the other's structure above its own minimum. Its phonon energy is from the cell's curvature along Q about that minimum, and its Huang–Rhys factor counts the phonons in its relaxation. A barrier on the curves is the least classical energy at which the two states meet, with the carrier at its band's edge. Tunnelling or a crossing off the line can make a real activation energy far lower, and a repulsive centre's field adds to it. Marcus's is (released − λ)²/4λ, for the mean relaxation energy λ, where the two are within twofold. A capture is inverted if it releases more than the final charge's relaxation energy. Light's energies are vertical ones, between the level and that band's edge. They're given where they lie in the gap and both charges keep the carrier on the defect, and don't show that it glows. A width is at half height, for a Gaussian. It takes one vibration along the line for all those in the cell, and so is narrower than they would give wherever soft and stiff ones both take part. A cross-section is for direct capture by many phonons alone, into one final structure, and is the coefficient over √(3kT/m), with the density-of-states mass. It leaves out capture through excited or hydrogen-like states, other vibrations, Auger capture and light, so a real one can be far larger. The carrier is taken to be in its band, though many oxides trap holes by themselves. A host's atom between the sites, with an empty site beside it, has sometimes just swung aside by about 1 Å, with its bonds whole. A small v is a vacancy.", "notes_with_values_in_HSE06_unless_they_name_another_method": ["In this host HSE06 traps a hole with no defect, about 0.24 eV from its band's edge. So a defect binds one only by as much as its level is deeper than that.", "Some of these results are doubtful; see the notes after them."], "band_gap_eV": {"HSE06": 4.21, "DD-r²SCAN": 5.54, "HISS": 5.39, "r²SCAN": 3.02}, "level_above_valence_band_eV": {"HSE06": 2.61, "DD-r²SCAN": 3.47, "HISS": 3.31, "r²SCAN": 1.75}, "distance_between_the_minima_u½Å": {"HSE06": 2.42, "DD-r²SCAN": 2.43, "HISS": 2.49, "r²SCAN": 2.3}, "longest_move_of_an_atom_Å": {"HSE06": 0.17, "DD-r²SCAN": 0.17, "HISS": 0.18, "r²SCAN": 0.16}, "part_of_each_relaxation_energy_from_ions_beyond_the_cell_eV": 0.3, "states": [{"charge": -2, "net_spin_μB": 2, "structure_in_HSE06": "One Ga lies between the sites, with 6 O at 1.96 to 2.04 Å. One Mg lies on a 6-fold site of Ga, with 6 O at 1.97 to 2.17 Å. A 4-fold site of Ga is empty, 1.80 Å from the Ga and 3.32 Å from the Mg. The two empty sites are 3.61 Å apart. Those two atoms are 4.91 Å apart.", "relaxation_energy_eV": {"HSE06": 1.24, "DD-r²SCAN": 1.34, "HISS": 1.4, "r²SCAN": 0.93}, "phonon_energy_meV": {"HSE06": 36, "DD-r²SCAN": 38, "HISS": 38, "r²SCAN": 34}, "Huang_Rhys_factor": {"HSE06": 30.0, "DD-r²SCAN": 31.0, "HISS": 33.0, "r²SCAN": 22.0}}, {"charge": -3, "net_spin_μB": 1, "structure_in_HSE06": "One Mg lies on a 6-fold site of Ga, with 6 O at 1.99 to 2.19 Å. A 4-fold site of Ga is empty, 1.81 Å from the Ga and 3.32 Å from the Mg. A 4-fold site of Ga is empty, 1.80 Å from the Ga and 6.63 Å from the Mg. The two empty sites are 3.61 Å apart. Those two atoms are 4.92 Å apart.", "relaxation_energy_eV": {"HSE06": 1.31, "DD-r²SCAN": 1.38, "HISS": 1.43, "r²SCAN": 1.0}, "phonon_energy_meV": {"HSE06": 40, "DD-r²SCAN": 41, "HISS": 41, "r²SCAN": 39}, "Huang_Rhys_factor": {"HSE06": 29.0, "DD-r²SCAN": 30.0, "HISS": 31.0, "r²SCAN": 22.0}}], "electron_capture": {"reaction": "Mg_Ga–v_Ga(-2) + e⁻ → Mg_Ga–v_Ga(-3)", "centre": "repulsive", "energy_released_eV": {"HSE06": 1.59, "DD-r²SCAN": 2.07, "HISS": 2.08, "r²SCAN": 1.27}, "barrier_rests_on_an_extended_curve_in": "HSE06", "barrier_on_the_curves_eV": {"HSE06": 0.02, "DD-r²SCAN": 0.09, "HISS": 0.08, "r²SCAN": 0.03}, "Marcus's_barrier_eV": {"HSE06": 0.02, "DD-r²SCAN": 0.09, "HISS": 0.08, "r²SCAN": 0.02}, "emitted_light_eV": {"HSE06": 0.28, "DD-r²SCAN": 0.68, "HISS": 0.65, "r²SCAN": 0.27}, "absorbed_light_that_frees_the_carrier_eV": {"HSE06": 2.83, "DD-r²SCAN": 3.41, "HISS": 3.48, "r²SCAN": 2.2}, "direct_multiphonon_cross_section_at_300_K_cm²": {"HSE06": 3.2e-19, "DD-r²SCAN": 5.3e-20, "HISS": 7.1e-20, "r²SCAN": 2.9e-19}, "its_range_among_the_hybrids_in_decades": 0.8, "in_HSE06": {"coupling_eV_per_u½Å": 0.0075, "coupling_taken_at": "Mg_Ga–v_Ga(-3)", "Sommerfeld_factor_at_300_K": 0.0013, "coefficient_at_300_K_cm³_per_s": 7.2e-12, "cross_section_cm²": {"150 K": 4.1e-20, "450 K": 7.8e-19}, "its_activation_energy_near_300_K_eV": 0.06}}, "hole_capture": {"reaction": "Mg_Ga–v_Ga(-3) + h⁺ → Mg_Ga–v_Ga(-2)", "centre": "attractive", "energy_released_eV": {"HSE06": 2.61, "DD-r²SCAN": 3.47, "HISS": 3.31, "r²SCAN": 1.75}, "barrier_rests_on_an_extended_curve_in": "HSE06, DD-r²SCAN, HISS and r²SCAN", "barrier_on_the_curves_eV": {"r²SCAN": "0.2 to 0.3, by where the extension begins"}, "Marcus's_barrier_eV": {"HSE06": 0.35, "DD-r²SCAN": 0.82, "HISS": 0.63, "r²SCAN": 0.16}, "emitted_light_eV": {"HSE06": 1.38, "DD-r²SCAN": 2.13, "HISS": 1.91, "r²SCAN": 0.82}, "its_width_at_0_K_eV": {"HSE06": 0.55, "DD-r²SCAN": 0.59, "HISS": 0.6, "r²SCAN": 0.44}, "absorbed_light_that_frees_the_carrier_eV": {"HSE06": 3.92, "DD-r²SCAN": 4.86, "HISS": 4.74, "r²SCAN": 2.76}, "doubts_on_the_cross_section": "An attractive centre often captures much faster through its hydrogen-like states.", "direct_multiphonon_cross_section_at_300_K_cm²": {"HSE06": 2.8e-17, "DD-r²SCAN": 7.8e-22, "HISS": 6.5e-20}, "its_range_among_the_hybrids_in_decades": 4.6, "in_HSE06": {"coupling_eV_per_u½Å": 0.017, "coupling_taken_at": "Mg_Ga–v_Ga(-2)", "Sommerfeld_factor_at_300_K": 84.0, "coefficient_at_300_K_cm³_per_s": 1.7e-10, "cross_section_cm²": {"150 K": 1.1e-17, "450 K": 9.9e-17}, "its_activation_energy_near_300_K_eV": 0.07}}, "agreement_between_methods": {"the_level_lies": {"in the gap's upper half": "HSE06, DD-r²SCAN, HISS and r²SCAN"}, "the_lower_barrier_on_the_curves_is": {"the electron's": "HSE06, DD-r²SCAN and HISS"}, "the_electron's_capture_is": {"inverted": "HSE06, DD-r²SCAN, HISS and r²SCAN"}, "the_hole's_capture_is": {"inverted": "HSE06, DD-r²SCAN, HISS and r²SCAN"}, "range_of_λ_among_the_hybrids_as_percent_of_its_mean": 10}, "atoms_in_HSE06": {"orbital_that_takes_the_carrier": "By Löwdin's projections at x = 0.5 and one k-point, which can make like atoms differ, it has 83% on O5 (mostly p), and 1% on the half of the atoms that is furthest from the defect.", "bonds_and_near_distances_that_change_most_Å_from_-2_to_-3": ["Ga3–O14 2.034 → 2.210", "Ga2–O5 1.987 → 1.826", "O5–Ga3 1.972 → 1.812", "O11–Ga2 2.005 → 2.162", "O12–Mg1 2.164 → 2.070", "O13–Ga4 2.066 → 1.996", "O5–O1 3.041 → 3.098", "O5–O3 3.062 → 3.118", "O3–O1 2.846 → 2.892"], "shortest_distances_between_a_vacancy's_neighbours_Å": ["O–O 2.87 → 2.86 (3.04 in the perfect crystal)", "O–O 2.85 → 2.89 (3.04 in the perfect crystal)", "O–O 2.98 → 2.99 (2.96 in the perfect crystal)", "O–O 2.99 → 3.00 (2.96 in the perfect crystal)", "O–O 2.99 → 3.00 (2.96 in the perfect crystal)", "O–O 2.99 → 3.01 (2.96 in the perfect crystal)"], "columns": "atom | place at x = 0, in Å from the defect's middle | move to x = 1, in Å | moments at x = 0 and 1, in μB | Bader charges likewise", "about_those_places": "The cell is periodic, and some of these atoms lie nearer to each other, or to the defect's middle, by their images in the next cell than by these places."}, "curves_in_HSE06": {"columns": "x | Q in u½Å | the cell's energy in eV above its own minimum, of Mg_Ga–v_Ga(-2) | of Mg_Ga–v_Ga(-3). Brackets mark a point that the curve leaves out, as one charge's electrons are changing their state there or before it, and a dash one that wasn't obtained.", "points": ["-1.66 | -4.01 | 2.619 | –", "-1.23 | -2.97 | 1.409 | –", "-0.81 | -1.95 | 0.601 | –", "-0.39 | -0.94 | 0.138 | (1.646)", "0.00 | 0.00 | 0.000 | 1.014", "0.25 | 0.60 | 0.058 | 0.585", "0.50 | 1.21 | 0.234 | 0.267", "0.75 | 1.81 | 0.529 | 0.069", "1.00 | 2.42 | 0.940 | 0.000", "1.36 | 3.29 | (1.672) | 0.153", "1.71 | 4.13 | (2.307) | 0.619", "2.04 | 4.94 | – | 1.422", "2.38 | 5.76 | – | 2.626"]}, "host_crystal": {"primitive_cell_Å": ["0.0000 3.0398 0.0000", "-1.3888 0.0000 5.6410", "6.1283 -1.5199 0.0022"], "supercell_matrix": [[-2, -2, -1], [-4, 1, 0], [1, -1, -2]], "nearest_image_Å": 12.6, "means_over_directions_in_r²SCAN": {"optical_permittivity": 3.78, "static_permittivity": 11.0, "mean_longitudinal_optical_phonon_meV": 80}, "masses_of_one_band_and_valley_in_HSE06": {"electron": {"density_of_states": 0.27, "harmonic_mean": 0.27}, "hole": {"density_of_states": 3.7, "harmonic_mean": 3.6}}}, "notes_on_the_results": {"notes_with_values_in_HSE06_unless_they_name_another_method": ["This Mg_Ga–v_Ga(-3) lies 0.24 eV above the lowest that was found at that charge, and so is metastable. The level between the two charges' lowest states is at 2.37 eV from the valence band's edge.", "In the search for starts this pair at -2 and -3 lay above its separated parts at every Fermi level, so there it isn't bound, and would last only while they can't move.", "The search's lowest states of these two charges lie on different sites, so the level between those needs a change of site."]}, "run_times": ["HSE06 relaxation and search for lower electronic states in our DFT code, 4 runs (169 atoms): 32 to 44 s each on one H100.", "HSE06 in our DFT code: both charges' relaxations, the points of both curves, and the searches for lower electronic states (169 atoms): 269 s on one H100.", "HSE06 relaxation of the perfect supercell, and band edges in the primitive cell, in our DFT code (170 atoms): 19 s on one H200.", "HSE06 electron–phonon couplings with the band edges in our DFT code (169 atoms): 243 s on one H100.", "DD-r²SCAN in our DFT code: both charges' relaxations, the points of both curves, and the searches for lower electronic states (169 atoms): 362 s on one H100.", "DD-r²SCAN relaxation of the perfect supercell, and band edges in the primitive cell, in our DFT code (170 atoms): 17 s on one H200.", "HISS in our DFT code: both charges' relaxations, the points of both curves, and the searches for lower electronic states (169 atoms): 402 s on one H100.", "HISS relaxation of the perfect supercell, and band edges in the primitive cell, in our DFT code (170 atoms): 51 s on one H200.", "r²SCAN in our DFT code: both charges' relaxations, the points of both curves, and the searches for lower electronic states (169 atoms): 1,627 s on 32 vCPUs (AMD EPYC 9755).", "r²SCAN relaxation of the perfect supercell, and band edges in the primitive cell, in our DFT code (170 atoms): 20 s on 32 vCPUs (AMD EPYC)."]}